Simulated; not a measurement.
{"formula": "La3O3S", "space_group": "R-3", "property": "spin–orbit splittings at the band edges", "method": {"name": "r²SCAN with spin–orbit coupling", "program": "dft", "known_error": "In our tests on 11 semiconductors with no atom heavier than tellurium, r²SCAN's split-off energies were typically 5% under the measured ones (in Carrier and Wei, arXiv:cond-mat/0403409), while its gaps are usually too narrow, and its spin splittings have had only one test against measurement (Sakano et al., arXiv:1205.3005)."}, "notes": ["The bands, and so the gap, were made self-consistent with spin–orbit coupling, with no atom moved.", "The crystal has an inversion, which with time reversal keeps every level twofold, so no band's spins are split.", "Coordinates of k are in the reciprocal axes of the conventional cell."], "caution": "The crystal's structure or ground state is in some doubt; see the notes after the results.", "structure": {"cell": {"a": 7.016, "c": 20.788}, "sites": [["La", "18f", 0.0003, 0.3334, 0.26], ["O", "18f", 0.0007, 0.6684, 0.6235], ["S", "6c", 0, 0, 0.1667]], "relaxed_in": "r²SCAN", "starting_structure": "a calculated one from the Alexandria database"}, "values": {"r²SCAN_gap_without_the_coupling_eV": 0.41, "r²SCAN_gap_with_the_coupling_eV": 0.41, "valence_top_at": "near k = (0.04, 0.29, 1.5)", "conduction_bottom_at": "zone-boundary point k = (0, 0, 1.5)", "valence_spin_splitting_meV": 0, "valence_spin_splitting_coefficient_α_eV_Å": 0, "conduction_spin_splitting_meV": 0, "conduction_spin_splitting_coefficient_α_eV_Å": 0}, "ground_state": {"method": "r²SCAN", "program": "dft", "energy_above_hull_meV_per_atom": 20, "magnetic_order": "none"}, "notes_on_the_results": {"notes": ["Without the coupling, neither edge is a threefold level that lies clear of the other bands, so no split-off energy is given.", "The remaining notes are on the crystal's structure and ground state.", "In r²SCAN, a gap as narrow as this crystal's is often half the real one, or less."]}, "run_times": {"this_property": ["r²SCAN+SOC single point with band energies (14 atoms, 4×4×4 k-mesh, with a search for the band edges over many further k-points): 24 s on 16 vCPUs (AMD EPYC)."]}}